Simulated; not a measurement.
{"formula": "CaZr2Zn6", "space_group": "P6/mmm", "property": "orbital make-up of the electronic states", "method": {"name": "r²SCAN, with Löwdin's projections of the states", "program": "our DFT code", "known_error": "In our tests on 61 crystals, our DFT code and VASP agreed within 0.05 eV on a centre and 1 point on a share nine times in ten, but another choice of orbitals often changes a share by 10 to 60% of itself, and typically moves a centre by 0.1 eV, or by 0.3 for an early metal's d and 0.7 for a metal's p."}, "notes": ["Our DFT code projects the states on free atoms' orbitals, made orthogonal by Löwdin's method, and our own script averages over energy, so counts and shares are approximate.", "A shell's centre is the mean energy of the middle 80% of its filled states, over all its element's atoms, and its marks are the means around their 10% and 90% points. Its count includes its share of the bonds, so a formally empty shell has one too.", "In our tests against measurement (in arXiv:1505.05245 and arXiv:2007.11150), r²SCAN put the d states of Zn and Cd 1.6 to 3.2 eV too high.", "Energies are from the Fermi level, and states are counted down to −17 eV. A shell may have gaps between its marks, so its centre is a mean and needn't be a level. Weight in a distant band can pull a mark far out, and the centre too.", "Densities of states are of both spins, and are converged to about 5%, except beside narrow peaks and in dips. Those at the Fermi level are averaged over about 0.1 eV, so beside a steep edge they take in its tail.", "The rest of the states lies in shells that aren't named, such as most elements' outer s, or in no orbital, as between the atoms. Most metals' empty p shells aren't projected on, so their neighbours' counts and shares take in part of that weight.", "The empty d shell of Ca is projected on for the shares, and not for the counts.", "The d shell of Ca is wide enough to take in part of the neighbours' states, so its weight at the Fermi level can be too high."], "caution": "The crystal's structure or ground state is in some doubt; see the notes after the results.", "values": {"filled_shells": {"Zr 4d": {"electrons_per_atom": 3.6, "centre_eV": -1.68, "lower_mark_eV": -5.3, "upper_mark_eV": -0.3}, "Zn 3d": {"electrons_per_atom": 10.0, "centre_eV": -7.24, "lower_mark_eV": -7.7, "upper_mark_eV": -6.8}}, "states_at_the_fermi_level_per_eV_per_atom": 0.37, "mean_states_per_eV_per_atom_in_ranges_from_the_fermi_level": {"−1.5 to 0 eV": 0.63, "−0.3 to 0 eV": 0.45, "0 to 0.3 eV": 0.44, "0 to 1.5 eV": 0.43}, "shares_at_the_fermi_level_percent": {"Zr 4d": 49, "Ca 3d": 14, "Zn 3d": 2, "the rest": 35}, "states_at_the_fermi_level_per_eV_per_atom_of_its_element": {"Ca 3d": 0.47, "Zr 4d": 0.82, "Zn 3d": 0.009}}, "structure": {"cell": {"a": 7.576, "c": 3.241}, "sites": [["Ca", "1a", 0, 0, 0], ["Zr", "2c", "1/3", "2/3", 0], ["Zn", "6k", 0.339, 0, 0.5]], "relaxed_in": "r²SCAN", "starting_structure": "a calculated one from the Alexandria database"}, "ground_state": {"method": "r²SCAN", "program": "our DFT code", "energy_above_hull_meV_per_atom": 58, "magnetic_order": "antiferromagnetic"}, "notes_on_the_results": {"notes": ["Within 1.5 eV of the Fermi level the density of states, per eV and atom and averaged over about 0.1 eV, is highest (0.94) at −0.50 eV. It stays above half of that from −1.53 to −0.18 eV, which reaches beyond those 1.5 eV. Within 1.5 eV of the Fermi level it is lowest (0.32) at +1.40 eV.", "The remaining notes are on the crystal's structure and ground state.", "Only some starts reach its moments, and DFT often gives such a metal moments that the real one lacks, so this one's may not be real."]}, "run_times": {"this_property": ["Our DFT code, r²SCAN single point with density of states, 2 runs (9 atoms, 396 k-points, 2,000-point k-mesh for the density of states, spin-polarised): 50 to 52 s each on 16 vCPUs (AMD EPYC).", "Of these, the runs added for the analysis of the shells (methods run: r²SCAN) used 14 vCPU-minutes.", "Of these, the runs added for the analysis of the Fermi level (methods run: r²SCAN) used 13 vCPU-minutes.", "A calculation may also rest on runs that weren't added for it."]}}